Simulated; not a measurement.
{"formula": "K2FeSnCl6", "space_group": "P-1", "property": "band gap", "method": {"name": "HSE06, without phonons or spin–orbit coupling, but for the values that name the coupling", "program": "dft", "known_error": "In our tests on 44 magnetic insulators of 3d metals, HSE06 missed the measured gap, mostly an edge of absorption, by 0.7 eV on average, and was usually too wide."}, "notes": ["Whether the gap is direct is judged in the zone of the magnetic cell, which is twice as large as the crystal's primitive cell and folds its bands.", "Excitations within a partly filled d shell can absorb light far below this gap.", "That is with the moments along c, and is only an estimate, since a magnet's band edges may be other states in the two methods.", "The remaining notes are on the crystal's structure and ground state.", "r²SCAN+U+rVV10 can choose the wrong magnetic order, or give one to a crystal that really has none."], "values": {"band_gap_eV": 3.48, "gap_type": "indirect", "least_direct_gap_eV": 3.58, "band_gap_with_spin_orbit_eV": 3.46, "sizes_of_the_largest_moments_within_atomic_spheres_μB": {"Fe": 3.59}}, "structure": {"cell": {"a": 6.982, "b": 7.32, "c": 7.346, "alpha": 119.79, "beta": 88.86, "gamma": 119.76}, "sites": [["K", "2i", 0.2587, 0.5004, 0.7699], ["Fe", "1a", 0, 0, 0], ["Sn", "1f", 0.5, 0, 0.5], ["Cl", "2i", 0.2423, 0.4759, 0.1898], ["Cl", "2i", 0.1895, 0.0431, 0.319], ["Cl", "2i", 0.2885, -0.0329, 0.8213]], "relaxed_in": "r²SCAN+U+rVV10 (U = 2.5 eV on Fe)", "starting_structure": "a calculated one from the Alexandria database"}, "ground_state": {"method": "r²SCAN+U+rVV10", "program": "dft", "energy_above_hull_meV_per_atom": 46, "band_gap_eV": 2.75, "band_gap_with_spin_orbit_eV": 2.73, "magnetic_order": "antiferromagnetic"}, "notes_on_the_results": {"notes": ["The gap with spin–orbit coupling is HSE06's, less the 0.02 eV that the coupling takes from the gap in r²SCAN+U+rVV10 on this structure."]}, "run_times": {"this_property": ["HSE06 single point with band energies (20 atoms, 18 k-points, bands at 9 k-points, spin-polarised): 1.8 min on 32 vCPUs (Intel Xeon)."]}}